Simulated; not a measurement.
{"series": "A molecule breaks one of a surface atom's bonds (the etchant: HF; the proton's relay: HF; the surface: α-cristobalite SiO₂(101) with 4.9 NH₂ per nm²; the site: 1; the bond: to *O (a back bond); the atom's bonds to the solid: 3)", "what_changes": "the atom's end groups", "about": "These values are gathered from the members' own records, and the series may have further members that aren't given here. A pair of members is compared in the methods that have both. The methods disagree on it if two put it in opposite orders, each by more than any stated margin, and it's otherwise too close to tell if one is within that margin. Signs are counted likewise. A percentage is null where the mean size is within the margin. Agreement between methods doesn't show that they're right.", "quantities": [{"quantity": "the barrier from the lowest earlier minimum on the surface to the saddle, in eV", "methods_and_checks": ["Plane-wave PAW DFT on slabs in VASP 6.6.1, with no zero-point terms. A learned potential proposed the structures, r²SCAN+rVV10 converged them, and any other method is a single point on those. Where 17 saddles from the same search were set against experiments, mostly for small molecules on silicon and metals, r²SCAN+rVV10's energy from the gas was off by 0.38 eV on average (70% of their mean size), and too low in 16. Against seven measured activation energies of eliminations from silanes, halodisilanes and germanes in the gas, r²SCAN+rVV10 with zero-point terms was off by 0.18 eV on average (8%), and missed our mark on the changes between like reactions (0.28 eV off, or about 100% of their mean size). On those molecules ωB97M-V (7%) and CCSD(T) (5%) met our marks. The highest step of one atom's removal didn't predict the measured activation energies of eight whole etches of Si and SiO₂, and missed our mark. Three of those, all by halogens or their atoms, had a stage for which no path to a stable product was found, and the other five were off by 0.8 eV on average (about 80%). These checks, and any counts of repeated searches, are from calculations in our DFT code, another code. The quickest 26 of 28 steps that were searched afresh in both codes had the same sort of outcome, though in one a search found only a part of the path. Their r²SCAN+rVV10 barriers and other energies differed by a mean 0.018 eV (under 2%), and by at most 0.05 eV but for two reaction energies (0.13 and 0.28 eV), whose searches probably found different products. The other 2 weren't compared. RPBE has no dispersion term, so can put a state that dispersion binds, as it does a large adsorbed molecule, far too high. The methods' agreement is therefore also counted without it. A value “on a cluster” is a hybrid's on the slab, corrected to the named method on a cluster that is cut from it, and so isn't independent of that hybrid's."]}, {"quantity": "the largest rise on the whole way from the reactants to the products, any desorption included, in eV", "methods_and_checks": ["Plane-wave PAW DFT on slabs in VASP 6.6.1, with no zero-point terms. A learned potential proposed the structures, r²SCAN+rVV10 converged them, and any other method is a single point on those. Where 17 saddles from the same search were set against experiments, mostly for small molecules on silicon and metals, r²SCAN+rVV10's energy from the gas was off by 0.38 eV on average (70% of their mean size), and too low in 16. Against seven measured activation energies of eliminations from silanes, halodisilanes and germanes in the gas, r²SCAN+rVV10 with zero-point terms was off by 0.18 eV on average (8%), and missed our mark on the changes between like reactions (0.28 eV off, or about 100% of their mean size). On those molecules ωB97M-V (7%) and CCSD(T) (5%) met our marks. The highest step of one atom's removal didn't predict the measured activation energies of eight whole etches of Si and SiO₂, and missed our mark. Three of those, all by halogens or their atoms, had a stage for which no path to a stable product was found, and the other five were off by 0.8 eV on average (about 80%). These checks, and any counts of repeated searches, are from calculations in our DFT code, another code. The quickest 26 of 28 steps that were searched afresh in both codes had the same sort of outcome, though in one a search found only a part of the path. Their r²SCAN+rVV10 barriers and other energies differed by a mean 0.018 eV (under 2%), and by at most 0.05 eV but for two reaction energies (0.13 and 0.28 eV), whose searches probably found different products. The other 2 weren't compared. RPBE has no dispersion term, so can put a state that dispersion binds, as it does a large adsorbed molecule, far too high. The methods' agreement is therefore also counted without it. A value “on a cluster” is a hybrid's on the slab, corrected to the named method on a cluster that is cut from it, and so isn't independent of that hybrid's."]}, {"quantity": "the saddle's energy from the gas, in eV", "methods_and_checks": ["Plane-wave PAW DFT on slabs in VASP 6.6.1, with no zero-point terms. A learned potential proposed the structures, r²SCAN+rVV10 converged them, and any other method is a single point on those. Where 17 saddles from the same search were set against experiments, mostly for small molecules on silicon and metals, r²SCAN+rVV10's energy from the gas was off by 0.38 eV on average (70% of their mean size), and too low in 16. Against seven measured activation energies of eliminations from silanes, halodisilanes and germanes in the gas, r²SCAN+rVV10 with zero-point terms was off by 0.18 eV on average (8%), and missed our mark on the changes between like reactions (0.28 eV off, or about 100% of their mean size). On those molecules ωB97M-V (7%) and CCSD(T) (5%) met our marks. The highest step of one atom's removal didn't predict the measured activation energies of eight whole etches of Si and SiO₂, and missed our mark. Three of those, all by halogens or their atoms, had a stage for which no path to a stable product was found, and the other five were off by 0.8 eV on average (about 80%). These checks, and any counts of repeated searches, are from calculations in our DFT code, another code. The quickest 26 of 28 steps that were searched afresh in both codes had the same sort of outcome, though in one a search found only a part of the path. Their r²SCAN+rVV10 barriers and other energies differed by a mean 0.018 eV (under 2%), and by at most 0.05 eV but for two reaction energies (0.13 and 0.28 eV), whose searches probably found different products. The other 2 weren't compared. RPBE has no dispersion term, so can put a state that dispersion binds, as it does a large adsorbed molecule, far too high. The methods' agreement is therefore also counted without it. A value “on a cluster” is a hybrid's on the slab, corrected to the named method on a cluster that is cut from it, and so isn't independent of that hybrid's."]}, {"quantity": "the adsorption energy, in eV", "methods_and_checks": ["Plane-wave PAW DFT on slabs in VASP 6.6.1, with no zero-point terms. A learned potential proposed the structures, r²SCAN+rVV10 converged them, and any other method is a single point on those. Where 17 saddles from the same search were set against experiments, mostly for small molecules on silicon and metals, r²SCAN+rVV10's energy from the gas was off by 0.38 eV on average (70% of their mean size), and too low in 16. Against seven measured activation energies of eliminations from silanes, halodisilanes and germanes in the gas, r²SCAN+rVV10 with zero-point terms was off by 0.18 eV on average (8%), and missed our mark on the changes between like reactions (0.28 eV off, or about 100% of their mean size). On those molecules ωB97M-V (7%) and CCSD(T) (5%) met our marks. The highest step of one atom's removal didn't predict the measured activation energies of eight whole etches of Si and SiO₂, and missed our mark. Three of those, all by halogens or their atoms, had a stage for which no path to a stable product was found, and the other five were off by 0.8 eV on average (about 80%). These checks, and any counts of repeated searches, are from calculations in our DFT code, another code. The quickest 26 of 28 steps that were searched afresh in both codes had the same sort of outcome, though in one a search found only a part of the path. Their r²SCAN+rVV10 barriers and other energies differed by a mean 0.018 eV (under 2%), and by at most 0.05 eV but for two reaction energies (0.13 and 0.28 eV), whose searches probably found different products. The other 2 weren't compared. RPBE has no dispersion term, so can put a state that dispersion binds, as it does a large adsorbed molecule, far too high. The methods' agreement is therefore also counted without it. A value “on a cluster” is a hybrid's on the slab, corrected to the named method on a cluster that is cut from it, and so isn't independent of that hybrid's."], "members": [{"note": "Its own record lists a doubt.", "r²SCAN+rVV10": -1.53, "CCSD(T) on a cluster": -1.28, "HSE06-D3(BJ)": -1.4, "rev-vdW-DF2": -1.39, "RPBE": -0.87, "ωB97M-V on a cluster": -1.33}, {"note": "Its own record lists a doubt.", "r²SCAN+rVV10": -1.4, "CCSD(T) on a cluster": -1.05, "HSE06-D3(BJ)": -1.25, "rev-vdW-DF2": -1.3, "RPBE": -0.79, "ωB97M-V on a cluster": -1.12}]}, {"quantity": "the reaction energy, in eV", "methods_and_checks": ["Plane-wave PAW DFT on slabs in VASP 6.6.1, with no zero-point terms. A learned potential proposed the structures, r²SCAN+rVV10 converged them, and any other method is a single point on those. Where 17 saddles from the same search were set against experiments, mostly for small molecules on silicon and metals, r²SCAN+rVV10's energy from the gas was off by 0.38 eV on average (70% of their mean size), and too low in 16. Against seven measured activation energies of eliminations from silanes, halodisilanes and germanes in the gas, r²SCAN+rVV10 with zero-point terms was off by 0.18 eV on average (8%), and missed our mark on the changes between like reactions (0.28 eV off, or about 100% of their mean size). On those molecules ωB97M-V (7%) and CCSD(T) (5%) met our marks. The highest step of one atom's removal didn't predict the measured activation energies of eight whole etches of Si and SiO₂, and missed our mark. Three of those, all by halogens or their atoms, had a stage for which no path to a stable product was found, and the other five were off by 0.8 eV on average (about 80%). These checks, and any counts of repeated searches, are from calculations in our DFT code, another code. The quickest 26 of 28 steps that were searched afresh in both codes had the same sort of outcome, though in one a search found only a part of the path. Their r²SCAN+rVV10 barriers and other energies differed by a mean 0.018 eV (under 2%), and by at most 0.05 eV but for two reaction energies (0.13 and 0.28 eV), whose searches probably found different products. The other 2 weren't compared. RPBE has no dispersion term, so can put a state that dispersion binds, as it does a large adsorbed molecule, far too high. The methods' agreement is therefore also counted without it. A value “on a cluster” is a hybrid's on the slab, corrected to the named method on a cluster that is cut from it, and so isn't independent of that hybrid's."], "members": [{"note": "Its own record lists a doubt. It's to the lowest product found, which is at another bond or site than the path. The path's own is +0.34 eV in r²SCAN+rVV10.", "r²SCAN+rVV10": -0.57, "HSE06-D3(BJ)": -0.43, "rev-vdW-DF2": -0.47, "RPBE": -0.14}, {"note": "Its own record lists a doubt. It's to the lowest product found, which is at another bond or site than the path. The path's own is +0.16 eV in r²SCAN+rVV10.", "r²SCAN+rVV10": -0.51, "HSE06-D3(BJ)": -0.37, "rev-vdW-DF2": -0.42, "RPBE": -0.11}]}]}